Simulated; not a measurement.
{"formula": "Sc3HfZr2N6", "space_group": "C2/m", "property": "optical response and colour of a metal", "method": {"name": "r²SCAN", "program": "dft", "known_error": "In our tests on 21 metals, its reflectance near 633 nm missed the measured one by 4 percentage points in the median, but by 19 to 28 in copper, TiN and AuAl₂, and in an earlier test by 38 in VN."}, "notes": ["The spectrum is that of independent particles, without local fields or spin–orbit coupling. The free electrons' damping isn't calculated, but taken as 0.1 eV. The transitions between bands are smeared by 0.1 eV, and their lifetimes, which would smooth peaks and dips, are left out.", "A reflectance is a flat surface's at normal incidence, and the colour is that of its mirror reflection in daylight. They and ε are means over polarisations. The film is free-standing and has that mean ε, and the sunlight is AM1.5G. The sphere is far smaller than the wavelength, and a value for a range is a mean over photon energy. The dip is the lowest clear local minimum from 390 to 750 nm, and its place is only rough.", "The lowest plasmon is taken as the first energy at which ε₁ rises through zero with an ε₂ under 2, or under 5 if that zero is sharp. The strongest peak of energy loss can lie far higher."], "values": {"unscreened_plasma_energy_of_free_electrons_eV": 6.35, "least_unscreened_plasma_energy_over_polarisations_eV": 6.25, "polarisation_of_plasmon_and_onset": "none, as they are those of the mean ε", "lowest_plasmon_eV": 2.43, "interband_onset_eV": null, "width_of_clear_window_above_plasmon_eV": 0.4, "reflectance_percent": {"450 nm": 8, "550 nm": 67, "633 nm": 85, "650 nm": 87}, "permittivity_at_633_nm": {"ε1": -4.8, "ε2": 1.0}, "dip_in_reflectance": {"wavelength_nm": 480, "reflectance_percent": 1}, "interband_ε2": {"0.5 eV": 6.9, "0.75 eV": 2.8, "1 eV": 2.3, "1.25 eV": 1.6, "1.5 eV": 1.1, "2 eV": 0.47, "3 eV": 2.1, "5 eV": 5.3}, "plasmonic_quality_−ε1/ε2_at_633_nm": 4.6, "colour_CIELAB": {"L*": 82, "a*": 11, "b*": 82, "C*": 83}, "sunlight_absorbed_by_an_opaque_piece_percent": 29, "daylight_through_a_10_nm_film_percent": 90, "width_of_hyperbolic_range_eV": 0.0, "absorption_of_a_small_sphere_in_water_um2_per_um3": {"400 to 700 nm": 42, "700 to 1350 nm": 3.4}, "mean_interband_ε2_from_800_to_2500_nm": 2.4}, "structure": {"cell": {"a": 5.551, "b": 9.612, "c": 5.549, "beta": 109.51}, "sites": [["Sc", "2a", 0, 0, 0], ["Sc", "4g", 0, 0.3333, 0], ["Hf", "2d", 0, 0.5, 0.5], ["Zr", "4h", 0, 0.1664, 0.5], ["N", "4i", 0.2535, 0, 0.7482], ["N", "8j", 0.2475, 0.3354, 0.7486]], "relaxed_in": "r²SCAN", "starting_structure": "a calculated one from the Alexandria database"}, "ground_state": {"method": "r²SCAN", "program": "dft", "energy_above_hull_meV_per_atom": 9, "magnetic_order": "none"}, "notes_on_the_results": {"notes": ["The free electrons' plasma energy is 6.35 eV (6.4 at 48° from a, 6.4 along b and 6.3 at 28° from c). With the transitions between bands, the lowest plasmon lies at 2.43 eV, where the mean ε₁ rises through zero and ε₂, with the free electrons' part, is 0.55.", "The mean ε₂ of the transitions between bands is already over 1 at 0.3 eV, the lowest energy that is looked at, so no onset is given. But it falls under 1 higher up. Counting only energies below 5 eV, it stays there longest from 1.54 eV, and that stretch ends at 2.83 eV. It stays under 1 from the plasmon up to 2.83 eV, which is a clear window of 0.40 eV.", "At 633 nm, depending on the polarisation, the reflectance runs from 80 to 88%, a contrast of 7 points by the unrounded values.", "Between 0.5 and 5 eV, a small sphere of it in water absorbs with its most prominent peak at 2.07 eV, where its cross-section for each volume is 263 μm² per μm³ and ε is −3.5 + 0.73i. The sphere's plasmon needs ε₁ near −3.5 and a small ε₂."]}, "run_times": {"this_property": ["r²SCAN single point with independent-particle optics (12 atoms, 8×8×8 k-mesh, 134 bands, k·p interpolation between the k-points): 75 s on 16 vCPUs (AMD EPYC)."]}}